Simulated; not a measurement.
{"formula": "RbK2OsO4", "space_group": "I-4m2", "property": "lattice thermal conductivity", "of": {"temperature_K": 300}, "method": {"name": "harmonic phonons by finite displacements in r²SCAN", "program": "Our DFT code for the forces and phonopy 4.13 for the interpolation, with our own scripts for the force constants and sums", "known_error": "In our tests of r²SCAN, 11 of 136 crystals with a measured structure had an imaginary mode, and in 7 crystals whose lowest mode was at 20i to 73i cm⁻¹, VASP's lay within 9 cm⁻¹ of it."}, "notes": ["Its magnetic state has less symmetry than its space group, as has any distortion that comes with it, which can split modes, and where it makes two kinds of one named point, the softer is listed.", "The values leave out spin–orbit coupling.", "The remaining notes are on the crystal's structure and ground state.", "The magnetic orders were compared without spin–orbit coupling, which is strong on Os, and can change which is lowest.", "r²SCAN can choose the wrong magnetic order, or give one to a crystal that really has none."], "caution": "Some of these results are doubtful; see the notes after them.", "values": {"conductivity_W_per_m_K": null}, "structure": {"cell": {"a": 6.359, "c": 7.345}, "sites": [["Rb", "2a", 0, 0, 0], ["K", "2b", 0, 0, 0.5], ["K", "2c", 0, 0.5, 0.25], ["Os", "2d", 0, 0.5, 0.75], ["O", "8h", 0.2957, 0.7957, 0.25]], "relaxed_in": "r²SCAN", "starting_structure": "a calculated one from the Alexandria database"}, "ground_state": {"method": "r²SCAN", "program": "our DFT code", "energy_above_hull_meV_per_atom": 11, "magnetic_order": "antiferromagnetic", "kind_of_order_is_decided_in_this_method": false}, "notes_on_the_results": {"notes": ["No conductivity was calculated, since the Boltzmann equation needs every phonon to be real.", "There are imaginary modes at 3 of the 5 wavevectors that were calculated. The lowest calculated mode is 64i cm⁻¹ at Γ. It has 98% of its kinetic energy on O, and moves the atoms mostly along c. O moves furthest. So the crystal would distort at 0 K, unless zero-point motion prevents it. Heat can make such a structure stable, which harmonic phonons can't show.", "The remaining notes are on the crystal's structure and ground state.", "The magnetic order is undecided, since the lowest states are too close to rank with confidence.", "The gap depends on the order: in r²SCAN and on the same k-points, another state, with a net moment of 1.0 μB per formula unit, has a gap that is 0.09 eV narrower.", "A distortion to a lower symmetry strains the crystal by up to 0.9% and shifts atoms by up to 0.03 Å, which is averaged out in the structure that is given.", "Without a U, the gap in r²SCAN of a compound with moments on an open d shell can be several times too narrow."]}, "run_times": {"this_property": ["Our DFT code, r²SCAN single point, 65 runs (spin-polarised): from 21 s (16 atoms, 256 k-points) to 3.5 min (32 atoms, 128 k-points) on 16 vCPUs, summing to 1.7 h.", "Our DFT code, PBEsol+U single point, 7 runs (16 atoms, spin-polarised): from 9 s (24 k-points, light settings) to 32 s (144 k-points) on 4 vCPUs (Intel Xeon), summing to 1.9 min.", "Our DFT code, PBEsol+U single point (16 atoms, 192 k-points, spin-polarised): 19 s on 16 vCPUs (Intel Xeon).", "Our DFT code, PBEsol+U search for the lowest filling of the orbitals, 2 runs (16 atoms, 8 k-points, spin-polarised, light settings): 7 to 39 s each on 4 vCPUs (Intel Xeon).", "Our DFT code, PBEsol+U relaxation (16 atoms, 72 k-points, spin-polarised, 7 steps): 20 s on 16 vCPUs (Intel Xeon).", "Our DFT code, PBEsol+U single point with band energies, 2 runs (16 atoms, 144 k-points, spin-polarised): 18 s (bands at 15 k-points) and 83 s (bands at 94 k-points) on 16 vCPUs (Intel Xeon).", "Our DFT code, PBEsol+U DFPT permittivity and Born charges with their ground state (16 atoms, 144 k-points, further k-points of its own for the field's response, spin-polarised): 95 s on 16 vCPUs (Intel Xeon).", "phonopy, phonon spectrum and thermal properties from given force constants (8 atoms): 2 s on 4 vCPUs (AMD EPYC).", "phonopy, phonon density of states from given force constants (8 atoms): 2 s on 4 vCPUs (AMD EPYC).", "Together these used 29 vCPU-hours."]}}